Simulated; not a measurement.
{"formula": "Ag3VO4", "space_group": "C2/c", "property": "relaxed structure and ground state", "method": {"name": "vdW-DF3-opt2", "program": "VASP 6.6.1", "in_general": "The crystal is relaxed with density functional theory in VASP, a plane-wave PAW code, using vdW-DF3-opt2, a nonlocal van der Waals functional, with spin. DFT starts from a learned potential's guess (PET-MAD or PET-OMat) where that lies near the starting structure, and from the starting structure too where the guess goes far. A few collinear magnetic orders are tried wherever a moment survives, and the relaxation keeps the starting symmetry unless such an order lowers it. All this is at 0 K, for perfectly ordered crystals, without zero-point energy, spin–orbit coupling or a Hubbard U. VASP gives the energies, forces and stresses, and our own optimiser moves the atoms and the cell, with the stress corrected for the finite cutoff."}, "values": {"volume_Å3_per_atom": 14.4, "density_g_per_cm3": 6.32, "formation_energy_eV_per_atom": -1.216, "band_gap_eV": 0.83, "least_direct_gap_eV": 1.14, "magnetic_order": "none"}, "structure": {"cell": {"a": 10.018, "b": 5.035, "c": 10.109, "beta": 115.36}, "sites": [["Ag", "4a", 0, 0, 0], ["Ag", "8f", 0.2402, 0.4522, 0.0958], ["V", "4e", 0, 0.5498, 0.25], ["O", "8f", 0.0972, 0.346, 0.3966], ["O", "8f", 0.1196, 0.2516, 0.7063]], "relaxed_in": "vdW-DF3-opt2", "starting_structure": "a measured one from the Crystallography Open Database", "before_relaxation": {"space_group": "C2/c", "cell": {"a": 10.177, "b": 4.979, "c": 10.215, "beta": 115.69}, "sites": [["Ag", "4a", 0, 0, 0], ["Ag", "8f", 0.2398, 0.4592, 0.0977], ["V", "4e", 0, 0.5362, 0.25], ["O", "8f", 0.0936, 0.3343, 0.3973], ["O", "8f", 0.1185, 0.2639, 0.7107]]}}, "measured": ["Measured at 100 K: a = 10.177 Å, b = 4.979 Å, c = 10.215 Å and β = 115.69° (Cloet et al., Chemistry of Materials, 2012; COD 4001677). The relaxed volume is 1.2% smaller. In the measured cell, the relaxed fractional coordinates put every atom within 0.08 Å of its measured place."], "notes_on_the_results": {"notes": ["Relaxed Ag₃VO₄: space group C2/c, 16 atoms in the primitive cell, 14.40 Å³ per atom, 6.32 g/cm³", "Neighbours: Ag1 has 4 O (2 at 2.29 and 2 at 2.44 Å) and 4 Ag at 3.15 Å [AgO₄ square, angles 81 to 99°]. Ag2 has 4 O (2 at 2.15 to 2.16 and 2 at 2.47 to 2.55 Å, the nearest two 179° apart), 3 Ag (1 at 2.87 and 2 at 3.15 Å) and 1 V at 3.14 Å. V has 4 O (2 at 1.72 and 2 at 1.76 Å) [VO₄ tetrahedron]. O1 has 1 V at 1.72 Å and 3 Ag (1 at 2.16, 1 at 2.44 and 1 at 2.55 Å). O2 has 1 V at 1.76 Å and 3 Ag (1 at 2.15, 1 at 2.29 and 1 at 2.47 Å).", "Formation energy: −1.216 eV per atom, from fcc Ag (space group Fm-3m), bcc V (space group Im-3m) and O₂ molecules.", "Magnetism: no moments. No lower state came from starting with parallel or opposed spins.", "Band gap (vdW-DF3-opt2): 0.83 eV, indirect, from a point near k = (0, 0.57, 0) to a point near k = (0, 0.15, 0). The least direct gap is 1.14 eV, at a point near k = (0, 0.33, 0). Here k is in the reciprocal axes of the conventional cell."]}, "run_times": {"this_calculation": ["VASP, vdW-DF3-opt2 single point, 6 runs (16 atoms): from 66 s (50 k-points, light settings) to 2.8 min (108 k-points) on 32 vCPUs, summing to 12 min.", "The learned potential PET-OMat, finite-difference Hessian to precondition DFT's relaxation, 2 runs (16 atoms): 10 to 11 s each on 4 vCPUs (AMD EPYC).", "VASP, vdW-DF3-opt2 relaxation, 2 runs (16 atoms): 3.0 min (50 k-points, 3 steps) and 4.0 min (25 k-points, 6 steps) on 32 vCPUs (AMD EPYC).", "VASP, vdW-DF3-opt2 single point with band energies (16 atoms, 108 k-points, bands at 200 k-points): 11 min on 32 vCPUs (AMD EPYC).", "Together these used 16 vCPU-hours."]}}